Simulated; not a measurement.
{"conductor": "Mo3Al (A15)", "space_group": "Pm-3n (223)", "shape": "a free-standing (111) film with both faces ending in Al", "atoms_in_the_bare_cut's_repeat": "Al6Mo15", "nominal_thickness_nm_at_r²SCAN's_lattice": 0.75, "series": ["The (111) films of Mo3Al (A15) with both faces ending in Al", "Conductors' bare films of about 0.7 nm in thickness"], "about": "The ballistic conductance counts the channels that are open along the current, with the atoms at rest. It's the most that this perfect periodic structure could pass, with ideal contacts, and isn't a resistivity: a real line conducts far less once it's longer than a mean free path, and roughness can scatter its surface's states most.", "method": "Plane-wave PAW DFT in VASP, in r²SCAN, PBEsol, RPBE and PBEsol+SOC, at 450 eV, with the datasets Al and Mo_pv, about 15 Å of vacuum and no dipole correction. The structure is r²SCAN's, and in PBEsol and RPBE it's scaled evenly to that method's own bulk volume, without being relaxed again. PBEsol+SOC adds spin–orbit coupling to PBEsol's converged potential, without further self-consistency. The self-consistent run, which gives the work function, has a Gaussian smearing of 0.06 eV, and k-points that span 60 Å or more. In its fixed potential we took the bands and their slopes at 168 k-points in r²SCAN, on a mesh that is 2 times as fine near the Fermi level. Our own script then continued each level linearly across its cell of that mesh, found the chemical potential at 300 K, and averaged the number of open channels over the electrons' energies. The bulk's values are calculated likewise, along the same direction. The nominal thickness is that of a layer that holds the conductor's atoms at the bulk's mean volume for an atom. The excess energy is at 0 K, over as much of the bulk crystal as its atoms make, with the rest as Al metal. That is a lower bound, as the conductor may form a richer compound before it can stand beside that element. 1 fΩ m² is 10⁻¹⁵ Ω m², and one quantum is 77.5 µS.", "structure_found_by": "It's a flat cut through the crystal. It keeps r²SCAN's bulk lattice along its plane, in the shortest repeat. PBEsol relaxed all its atoms, both as cut and from a shaken start with no symmetry. The shaken one ended no lower, to within 7 meV, so r²SCAN then relaxed the other. Longer repeats and other packings weren't searched, so it needn't be the lowest form, and a real film might reconstruct or break up. r²SCAN's relaxation has 0.1 eV of smearing, and k-points that span 40 Å or more. With those it also tried a start with parallel moments and one with mixed signs. No moment of 0.1 μB stayed that lowers the cell by 3 meV, so the final runs start with no spin.", "tests": "Our sums gave free electrons' exact conductance within 1% in one, two and three dimensions, but they can miscount at a node or a small gap, usually upwards, unless the mesh there is very fine. Several metals' bulk conductances are within about 1% of those that a second code, our DFT code, gave by another method, and CoSi's and CuAl2's within 3%. A finer mesh moved most tested bulks' by at most about 1%. In seven films, of Cu, Ru, Mo, NiAl, MoP, CoSi and NbAs, a cutoff of 600 eV, 5 Å more vacuum, denser k-points or a finer mesh for the bands moved r²SCAN's conductance by at most 1.1%, its excess energy by 0.4% and its work function by 0.03 eV (0.7%). ", "lab_check": "The conductance hasn't been checked against measurements. The work functions missed our check, on 24 clean faces of ten elements, in films of 1.5 nm or more, against Derry, Kern and Worth's recommended values (as arXiv:1902.07811 quotes them). On average r²SCAN's were 0.28 eV (5.9%) off, PBEsol's 0.20 eV (4.2%) and RPBE's 0.41 eV (8.7%), mostly too low, where our mark was 5%. Their changes between faces were 38 to 43% off, against a mark of 35%, though about 89% had the right sign.", "doubts": ["Some of these results are doubtful; see the notes after them."], "results": {"r²SCAN": {"ballistic_conductance_along": {"[10-1]": {"in_quanta_of_2e2_over_h_per_nm_of_width": 1.94, "per_area_of_the_cross_section_per_fOhm_m2": 0.201, "the_bulk's_per_fOhm_m2": 0.497, "over_the_bulk's": 0.404, "quanta_with_the_chemical_potential_shifted_by_eV": {"-0.2": 2.77, "-0.1": 2.31, "+0.1": 3.2, "+0.2": 2.85}, "conductivity_over_the_bulk's_if_all_states_had_one_lifetime": 0.11}, "[1-21]": {"in_quanta_of_2e2_over_h_per_nm_of_width": 1.93, "per_area_of_the_cross_section_per_fOhm_m2": 0.2, "the_bulk's_per_fOhm_m2": 0.52, "over_the_bulk's": 0.384, "quanta_with_the_chemical_potential_shifted_by_eV": {"-0.2": 2.76, "-0.1": 2.35, "+0.1": 3.18, "+0.2": 2.91}, "conductivity_over_the_bulk's_if_all_states_had_one_lifetime": 0.11}}, "density_of_states_at_the_chemical_potential_per_eV_and_atom_of_the_conductor": 0.614, "the_bulk's_density_of_states": 0.425, "work_function_eV": 4.21, "excess_energy_eV_per_atom": 0.751, "excess_energy_per_nominal_surface_J_m2": 2.98}, "PBEsol": {"lengths_scaled_by": 0.9939, "ballistic_conductance_along": {"[10-1]": {"in_quanta_of_2e2_over_h_per_nm_of_width": 2.37, "per_area_of_the_cross_section_per_fOhm_m2": 0.246, "the_bulk's_per_fOhm_m2": 0.485, "over_the_bulk's": 0.507, "quanta_with_the_chemical_potential_shifted_by_eV": {"-0.2": 2.71, "-0.1": 2.22, "+0.1": 3.64, "+0.2": 2.67}, "conductivity_over_the_bulk's_if_all_states_had_one_lifetime": 0.125}, "[1-21]": {"in_quanta_of_2e2_over_h_per_nm_of_width": 2.34, "per_area_of_the_cross_section_per_fOhm_m2": 0.243, "the_bulk's_per_fOhm_m2": 0.506, "over_the_bulk's": 0.48, "quanta_with_the_chemical_potential_shifted_by_eV": {"-0.2": 2.7, "-0.1": 2.27, "+0.1": 3.59, "+0.2": 2.78}, "conductivity_over_the_bulk's_if_all_states_had_one_lifetime": 0.125}}, "density_of_states_at_the_chemical_potential_per_eV_and_atom_of_the_conductor": 0.819, "the_bulk's_density_of_states": 0.406, "work_function_eV": 4.23, "excess_energy_eV_per_atom": 0.768, "excess_energy_per_nominal_surface_J_m2": 3.08}, "RPBE": {"lengths_scaled_by": 1.0081, "ballistic_conductance_along": {"[10-1]": {"in_quanta_of_2e2_over_h_per_nm_of_width": 2.21, "per_area_of_the_cross_section_per_fOhm_m2": 0.227, "the_bulk's_per_fOhm_m2": 0.489, "over_the_bulk's": 0.463, "quanta_with_the_chemical_potential_shifted_by_eV": {"-0.2": 2.84, "-0.1": 2.26, "+0.1": 3.26, "+0.2": 2.77}, "conductivity_over_the_bulk's_if_all_states_had_one_lifetime": 0.119}, "[1-21]": {"in_quanta_of_2e2_over_h_per_nm_of_width": 2.21, "per_area_of_the_cross_section_per_fOhm_m2": 0.226, "the_bulk's_per_fOhm_m2": 0.511, "over_the_bulk's": 0.443, "quanta_with_the_chemical_potential_shifted_by_eV": {"-0.2": 2.85, "-0.1": 2.29, "+0.1": 3.25, "+0.2": 2.86}, "conductivity_over_the_bulk's_if_all_states_had_one_lifetime": 0.119}}, "density_of_states_at_the_chemical_potential_per_eV_and_atom_of_the_conductor": 0.824, "the_bulk's_density_of_states": 0.461, "work_function_eV": 4.04, "excess_energy_eV_per_atom": 0.666, "excess_energy_per_nominal_surface_J_m2": 2.6}, "PBEsol+SOC": {"lengths_scaled_by": 0.9939, "ballistic_conductance_along": {"[10-1]": {"in_quanta_of_2e2_over_h_per_nm_of_width": 2.26, "per_area_of_the_cross_section_per_fOhm_m2": 0.235, "the_bulk's_per_fOhm_m2": 0.482, "over_the_bulk's": 0.488, "quanta_with_the_chemical_potential_shifted_by_eV": {"-0.2": 2.65, "-0.1": 2.14, "+0.1": 3.21, "+0.2": 2.49}, "conductivity_over_the_bulk's_if_all_states_had_one_lifetime": 0.115}, "[1-21]": {"in_quanta_of_2e2_over_h_per_nm_of_width": 2.25, "per_area_of_the_cross_section_per_fOhm_m2": 0.234, "the_bulk's_per_fOhm_m2": 0.503, "over_the_bulk's": 0.465, "quanta_with_the_chemical_potential_shifted_by_eV": {"-0.2": 2.65, "-0.1": 2.19, "+0.1": 3.16, "+0.2": 2.57}, "conductivity_over_the_bulk's_if_all_states_had_one_lifetime": 0.115}}, "density_of_states_at_the_chemical_potential_per_eV_and_atom_of_the_conductor": 0.835, "the_bulk's_density_of_states": 0.406}}, "agreement_on_the_conductance_per_area": {"[10-1]": {"range_across_methods_as_percent_of_their_mean": 20, "it_is": "below the bulk's in every method"}, "[1-21]": {"range_across_methods_as_percent_of_their_mean": 19, "it_is": "below the bulk's in every method"}}, "inside_the_film": {"about": "In r²SCAN. The shares of the conductance along [10-1] weigh each state by its projections on the atoms' spheres, which favour d orbitals.", "layers": 11, "spacings_of_the_top_layers_in_the_bulk_and_here_A": [[0.714, 0.76], [0.714, 0.507], [0.714, 0.68]], "percent_of_the_conductance_by_layer_from_the_top": [["Al", 0.9], ["Mo3", 25.5], ["Al", 0.6], ["Mo3", 13.5], ["Al", 0.2], ["Mo3", 18.7], ["Al", 0.2], ["Mo3", 13.5], ["Al", 0.6], ["Mo3", 25.5], ["Al", 0.9]]}, "structure_in_r²SCAN": {"repeat_A": [[7.0005, 0.0, 0.0], [3.5002, 6.0626, 0.0]], "currents'_directions": {"[10-1]": [1.0, 0.0, 0.0], "[1-21]": [0.0, -1.0, 0.0]}, "atoms_A": [["Al", 3.5, 2.021, 7.613], ["Mo", 1.663, -0.158, 8.374], ["Mo", 6.306, 1.519, 8.374], ["Mo", 2.532, 4.702, 8.374], ["Al", 7.0, 4.042, 8.88], ["Mo", 1.689, 1.943, 9.561], ["Mo", 4.473, 0.491, 9.561], ["Mo", 4.338, 3.628, 9.561], ["Al", 0.0, 0.0, 10.529], ["Mo", 8.717, 4.042, 11.05], ["Mo", 6.142, 5.529, 11.05], ["Mo", 6.142, 2.555, 11.05], ["Al", 3.5, 2.021, 11.571], ["Mo", 5.189, 0.078, 12.539], ["Mo", 4.338, 4.455, 12.539], ["Mo", 0.973, 1.529, 12.539], ["Al", 7.0, 4.042, 13.22], ["Mo", 5.163, 2.179, 13.726], ["Mo", 2.532, 3.382, 13.726], ["Mo", 2.806, 0.502, 13.726], ["Al", 0.0, 0.0, 14.487]]}, "notes_on_the_results": {"doubts": ["In r²SCAN and PBEsol the conductance changes by over half within 0.1 eV of the chemical potential, so a small error in the levels would move it much."]}, "run_times": ["r²SCAN relaxation of a bulk crystal, in VASP, 4 runs (1 to 8 atoms): 12 to 125 s each on 16 vCPUs (AMD EPYC).", "r²SCAN bands of a bulk crystal, in VASP (8 atoms): 304 s on 32 vCPUs (AMD EPYC).", "PBEsol relaxation of a bulk crystal, in VASP, 4 runs (1 to 8 atoms): 6 to 59 s each on 16 vCPUs (AMD EPYC, Intel Xeon).", "PBEsol bands of a bulk crystal, in VASP (8 atoms): 100 s on 32 vCPUs (AMD EPYC).", "RPBE relaxation of a bulk crystal, in VASP, 4 runs (1 to 8 atoms): 6 to 46 s each on 16 vCPUs (AMD EPYC, Intel Xeon).", "RPBE bands of a bulk crystal, in VASP (8 atoms): 127 s on 32 vCPUs (Intel Xeon).", "PBEsol bands with spin–orbit coupling of a bulk crystal, in VASP (8 atoms): 457 s on 32 vCPUs (Intel Xeon).", "PBEsol relaxation of a film, in VASP, 2 runs (21 atoms): 495 to 1,200 s each on 32 vCPUs (AMD EPYC).", "r²SCAN relaxation of a film, in VASP (21 atoms): 482 s on 32 vCPUs (Intel Xeon).", "r²SCAN single point of a film, in VASP, 2 runs (21 atoms): 1,188 to 1,230 s each on 32 vCPUs (Intel Xeon).", "r²SCAN bands of a film, in VASP (21 atoms): 4,393 s on 32 vCPUs (Intel Xeon).", "r²SCAN single point of a bulk crystal, in VASP, 2 runs (1 to 8 atoms): 20 to 384 s each on 16 vCPUs (AMD EPYC).", "PBEsol bands of a film, in VASP (21 atoms): 1,856 s on 32 vCPUs (Intel Xeon).", "PBEsol single point of a bulk crystal, in VASP, 2 runs (1 to 8 atoms): 5 to 139 s each on 16 vCPUs (AMD EPYC).", "RPBE bands of a film, in VASP (21 atoms): 2,177 s on 32 vCPUs (Intel Xeon).", "RPBE single point of a bulk crystal, in VASP, 2 runs (1 to 8 atoms): 37 to 208 s each on 16 vCPUs (AMD EPYC, Intel Xeon).", "PBEsol bands with spin–orbit coupling of a film, in VASP (21 atoms): 6,837 s on 32 vCPUs (AMD EPYC)."]}